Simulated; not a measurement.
{"formula": "Ba3AgZn3", "space_group": "C2/m", "property": "relaxed structure and formation energy", "method": {"name": "r²SCAN", "program": "dft", "known_error": "On alloys and other crystals with few anions or none in our tests, it missed measured formation enthalpies by 0.05 eV per atom and volumes by 1.5% on average. Its competing phases and elements may have used any of our builds. Put on one zero, their energies agreed within 0.13 meV per atom in nine of ten, but about one magnetic run in fifty ended in another state."}, "notes": ["The hull is built from a list of measured and predicted phases of these elements, in the same method. Most of those were relaxed by a learned potential and then loosely by DFT, which in a few left the potential's cell as it was.", "In our tests the cohesive energies of 22 transition metals missed by 0.4 eV per atom on average, and a compound carries its elements' errors in proportion.", "The states at the Fermi level are averaged over about 0.1 eV.", "A label such as Ba1 counts that element's sites, in the structure's order.", "The formation energy is relative to bcc Ba, fcc Ag and hcp Zn.", "Our list of phases has no other structure of this formula, so none was compared."], "values": {"formation_energy_eV_per_atom": -0.194, "energy_above_hull_meV_per_atom": 36, "cohesive_energy_eV_per_atom": 2.11, "band_gap_eV": 0.0, "states_at_fermi_level_per_eV_per_atom": 0.89, "unenhanced_sommerfeld_coefficient_mJ_per_K2_per_mol_of_atoms": 2.09, "density_g_per_cm3": 5.21, "volume_Å3_per_atom": 32.57, "magnetic_order": "none", "dimensions_of_bonding": 3, "is_polar": false, "nearest_neighbours_Å": {"Zn–Zn": 2.59, "Ag–Zn": 2.77, "Ba–Zn": 3.35, "Ba–Ag": 3.47}, "neighbours": {"Ba1": "6 Zn at 3.38 to 3.63 Å, 2 Ag at 3.48 Å and 6 Ba at 4.21 to 4.43 Å", "Ba2": "7 Zn at 3.35 to 3.62 Å and 6 Ba (2 at 4.21, 2 at 4.25 and 2 at 4.26 Å)", "Ba3": "4 Ag (1 at 3.47, 2 at 3.49 and 1 at 3.56 Å), 7 Zn at 3.47 to 3.77 Å and 3 Ba (1 at 4.36 and 2 at 4.43 Å)", "Ag": "3 Zn at 2.77 Å and 6 Ba at 3.47 to 3.56 Å", "Zn1": "1 Zn at 2.59 Å, 2 Ag at 2.77 Å and 6 Ba at 3.39 to 3.57 Å", "Zn2": "1 Zn at 2.76 Å, 1 Ag at 2.77 Å (Zn–Zn–Ag 121°) and 7 Ba at 3.38 to 3.77 Å", "Zn3": "2 Zn at 2.70 and 2.76 Å (126° apart) and 7 Ba at 3.35 to 3.63 Å"}, "lowest_mixture_of_other_formulas": [{"formula": "Ba2Zn3", "space_group": "Immm", "share_of_atoms": 0.714, "formation_energy_eV_per_atom": -0.215, "structure_is_from": "Alexandria"}, {"formula": "BaAg", "space_group": "Pnma", "share_of_atoms": 0.286, "formation_energy_eV_per_atom": -0.267, "structure_is_from": "the Materials Project"}], "energy_above_that_mixture_meV_per_atom": 36}, "structure": {"cell": {"a": 11.914, "b": 4.802, "c": 16.812, "beta": 108.54}, "sites": [["Ba", "4i", 0.0447, 0, 0.2703], ["Ba", "4i", 0.1799, 0, 0.5777], ["Ba", "4i", 0.3181, 0, 0.9], ["Ag", "4i", 0.4023, 0, 0.123], ["Zn", "4i", 0.0512, 0, 0.9426], ["Zn", "4i", 0.3446, 0, 0.2702], ["Zn", "4i", 0.4824, 0, 0.5753]], "relaxed_in": "r²SCAN", "before_relaxation": {"source": "a calculated one from the Alexandria database", "space_group": "C2/m", "cell": {"a": 12.14, "b": 4.774, "c": 17.076, "beta": 108.99}, "sites": [["Ba", "4i", 0.0397, 0, 0.2705], ["Ba", "4i", 0.1786, 0, 0.5777], ["Ba", "4i", 0.3204, 0, 0.8995], ["Ag", "4i", 0.3986, 0, 0.1217], ["Zn", "4i", 0.0533, 0, 0.9426], ["Zn", "4i", 0.3353, 0, 0.2675], ["Zn", "4i", 0.4781, 0, 0.5759]]}}, "notes_on_the_results": {"notes": ["DFT reaches this structure both by itself and after a learned potential has taken the relaxation's first steps. No distortion of lower symmetry was looked for, except any that an order of spins or orbitals brings, so the crystal may be unstable against one.", "The relaxed crystal is itself among the listed phases, one from Alexandria.", "No lower state came from starting with parallel or opposed spins."]}, "run_times": {"relaxation_and_ground_state": ["The learned potential PET-MAD, first guess at the structure, which DFT may not use (14 atoms): 16 s on 4 vCPUs (AMD EPYC).", "r²SCAN single point, 2 runs (14 atoms, 25 k-points, spin-polarised): 55 to 67 s each on 4 vCPUs (AMD EPYC).", "r²SCAN single point, 12 runs: from 7 s (14 atoms, 90 k-points, light settings) to 2.6 min (28 atoms, 45 k-points, spin-polarised, light settings) on 16 vCPUs (AMD EPYC), summing to 8.8 min.", "r²SCAN relaxation, 2 runs (14 atoms, 7 steps): 17 s (36 k-points) and 32 s (120 k-points) on 16 vCPUs (AMD EPYC).", "r²SCAN single point with band energies (14 atoms, 120 k-points, bands at 168 k-points): 39 s on 16 vCPUs (AMD EPYC).", "Together these used 2.9 vCPU-hours."]}}